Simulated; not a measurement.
{"reaction": "WCp2H2 + NH3 → WCp2H(NH2) + H2", "what": "Exchange of H in bis(cyclopentadienyl)dihydridotungsten with NH3, in the gas", "ligands": {"Cp": "cyclopentadienyl", "NH2": "amido"}, "about": "Each species is calculated as one uncharged molecule in vacuum, in its lowest form found, whatever its form in a real solid, liquid or vapour. Molecules are chosen to fill series, and some have never been made.", "series": ["Exchange of H in WCp2H2 with a co-reactant, in the gas"], "method": {"program": "The DFT code, in Gaussian basis sets, with all electrons and scalar relativity (X2C).", "structures": "Shapes, conformers and spins were searched with the learned potential OrbMol-v2. The lowest few of each spin were then relaxed in PBE0-D3(BJ), which also gave the harmonic vibrations. That used x2c-TZVPPall on C and H, and the energies' basis on other atoms.", "energies": "Single points on those structures, each with a search for lower electronic states, in x2c-TZVPPall (quadruple zeta from K on) with added diffuse functions, and with no counterpoise correction. Open shells are unrestricted, and so is a singlet where that lowers it. Each species has the spin that is lowest in ωB97M-V, which is the main method. ωB97M(2) is a double hybrid. Its second-order term can fail badly for a partly filled d shell, above all in the first row.", "CCSD(T)": "On restricted Hartree–Fock orbitals, in x2c-TZVPPall, plus MP2's change on going to x2c-QZVPPall with added diffuse functions. Hf to Hg instead have cc-pwCVTZ-PP and cc-pwCVQZ-PP, with core potentials. The valence is correlated, with any shells just under it, and the rest is frozen. It isn't extrapolated to a complete basis.", "thermal_terms": "An ideal gas at 1 bar, of rigid rotors with PBE0-D3(BJ)'s unscaled harmonic vibrations. The entropy of modes under about 100 cm⁻¹ is damped by Grimme's formula. Only one conformer counts, so entropies and free energies of floppy molecules are rough. All the methods share these terms, and the spin–orbit shift.", "charges_and_bond_orders": "Intrinsic charges and spin populations come from the DFT code's own form of intrinsic atomic orbitals, and bond orders are Wiberg–Mayer indices in similar orbitals.", "spin_orbit_coupling": "Its shift is that of self-consistent two-component PBE0, in a triple-zeta basis with spin–orbit core potentials on heavy atoms. A light degenerate radical has its first-order lowering instead, and a free F, Cl or Br atom has its hydride's shift plus that lowering (an atom's from the DFT code's built-in PBE atom)."}, "check_against_measurements": "This reaction counts as unchecked, as the check had too few cases like it. On 30 measured exchange enthalpies (nearly all the mean, per ligand, of replacing all of a centre's halides, methyls or hydrides with HF or water), ωB97M-V is off by a mean of 5 kJ/mol (11%), and passes the marks that were set beforehand.", "check_of_the_search": "Of 139 random reactions that were searched again, with 2.5 times the effort and other random starts, 0 of 263 species and 2 of 32 saddles came out over 4 kJ/mol lower. The largest fall in a barrier was 41 kJ/mol (13%). The reaction enthalpies moved by a mean of 0.1 kJ/mol (0.04%). That leaves out 1 whose repeat hadn't ended.", "products_less_reactants": {"enthalpy_at_298_K_kJ_per_mol": {"ωB97M-V": 65.7, "PBE0-D3(BJ)": 69.4, "r²SCAN-D4": 59.3, "ωB97M(2)": 66.5, "CCSD(T)": 62.1}, "agreement": "The 5 values agree on its sign. They span 10 kJ/mol, or 15% of ωB97M-V's.", "its_parts_kJ_per_mol": {"ωB97M-V electronic energy": 78.9, "spin–orbit shift": -0.1, "PBE0-D3(BJ) zero-point energy": -16.6, "heating to 298 K": 3.6}, "PBE0-D3(BJ)_entropy_at_298_K_J_per_mol_K": -26, "ωB97M-V_Gibbs_energy_at_1_bar_kJ_per_mol": {"298 K": 74, "500 K": 78, "700 K": 80}, "D3(BJ)_dispersion's_part_of_PBE0's_value_kJ_per_mol": -8.3}, "barrier": {"path": "One step, in the reactant's spin, in which one molecule of the co-reactant binds to the centre, and passes a hydrogen to the leaving ligand's donor atom. No other mechanism was searched, and one may be faster. Any complex of the two reactants isn't calculated here. Where a Lewis acid meets a base such as NH3 or H2O, the barrier from their complex can be higher by 100 kJ/mol or more.", "search": "It's the lowest found in 32 tries with the learned potential OrbMol-v2, refined in PBE0-D3(BJ). Only the potential's own saddle, which lies close by, was followed downhill to both sides.", "check_against_measurements": "This kind of step is unchecked, as the check had no such case. A check on 9 measured activation energies (of β-hydride elimination from alkyls of B, Al and Ga, and of the decay of SiH4, Si2H6 and GeH4) missed its marks, as only 5 gave a saddle in PBE0. With ωB97M-V added for such saddles, 9 of the same cases give one, and ωB97M-V is off by a mean of 10 kJ/mol (6.3%), and most on Si2H6, whose saddle lies under its products. Its changes between like molecules are 83% off, and too few are clear for a verdict.", "from_the_separate_reactants_to_the_saddle_without_tunnelling": {"enthalpy_at_298_K_kJ_per_mol": {"ωB97M-V": 258.7, "PBE0-D3(BJ)": 242.9, "r²SCAN-D4": 229.7, "ωB97M(2)": 257.0, "CCSD(T)": 247.3}, "agreement": "The 5 values agree on its sign. They span 29 kJ/mol, or 11% of ωB97M-V's.", "its_parts_kJ_per_mol": {"ωB97M-V electronic energy": 268.5, "spin–orbit shift": -0.5, "PBE0-D3(BJ) zero-point energy": -5.7, "heating to 298 K": -3.6}, "PBE0-D3(BJ)_entropy_at_298_K_J_per_mol_K": -140, "ωB97M-V_Gibbs_energy_at_1_bar_kJ_per_mol": {"298 K": 300, "500 K": 329, "700 K": 356}, "D3(BJ)_dispersion's_part_of_PBE0's_value_kJ_per_mol": -16.3}, "saddle_in_PBE0-D3(BJ)": {"imaginary_wavenumber_cm⁻¹": 551, "breaking": [{"bond": "N–H", "length_Å": 1.652, "order": 0.17}, {"bond": "W–H", "length_Å": 1.892, "order": 0.27}], "forming": [{"bond": "H–H", "length_Å": 0.869, "order": 0.55}, {"bond": "W–N", "length_Å": 2.112, "order": 0.66}], "moving_hydrogen's_intrinsic_charge_e": 0.16, "centre's_intrinsic_charge_e": 0.92, "atoms_Å": "W 0.000 0.000 0.000; C -1.206 2.819 0.671; C -2.080 1.999 1.303; C -1.327 0.880 1.845; C 0.066 1.204 1.780; C 0.129 2.229 0.769; H -1.451 3.706 0.103; H -3.157 2.091 1.318; H -1.746 0.161 2.536; H 0.835 0.952 2.496; H 1.035 2.775 0.545; C 0.810 -2.057 -0.655; C -0.611 -2.077 -0.700; C -1.059 -1.866 0.635; C 0.093 -1.793 1.491; C 1.234 -1.926 0.694; H 1.467 -2.146 -1.505; H -1.225 -2.244 -1.569; H -2.085 -1.830 0.959; H 0.078 -1.641 2.557; H 2.255 -1.889 1.034; H 0.972 0.266 -1.601; H 1.638 0.322 0.295; N -1.387 0.855 -1.344; H 0.156 0.488 -1.804; H -1.901 1.670 -1.027; H -2.007 0.213 -1.816"}}, "rates": {"method": "Transition-state theory for this one path, with no tunnelling or recrossing, for a free precursor molecule in 100 Pa of the co-reactant. It's capped where the step or its reverse would outrun the collisions of hard spheres 5 Å across. Where the two bind by over about 90 kJ/mol, most of the precursor can be held as their complex, and reacts more slowly than this. It's the forward rate alone, in the high-pressure limit, so a small molecule at a reactor's pressure can be far slower, and a surface far faster. The rates aren't checked against measurements, and an error of 10 kJ/mol changes one 8-fold at 300 °C. The methods share their entropies, whose error can be tenfold too, and isn't in the spread.", "200 °C": {"log10_of_the_rate_per_s": {"ωB97M-V": -25.9, "PBE0-D3(BJ)": -24.1, "r²SCAN-D4": -22.7, "ωB97M(2)": -25.7, "CCSD(T)": -24.6}, "spread_across_methods_in_powers_of_ten": 3.2, "in_ωB97M-V": {"set_by": "the saddle", "ΔH_kJ_per_mol": 260, "log10_of_the_prefactor_of_exp(−ΔH/RT)_per_s": 2.8}}, "300 °C": {"log10_of_the_rate_per_s": {"ωB97M-V": -20.8, "PBE0-D3(BJ)": -19.4, "r²SCAN-D4": -18.2, "ωB97M(2)": -20.6, "CCSD(T)": -19.8}, "spread_across_methods_in_powers_of_ten": 2.6, "in_ωB97M-V": {"set_by": "the saddle", "ΔH_kJ_per_mol": 261, "log10_of_the_prefactor_of_exp(−ΔH/RT)_per_s": 3.0}}, "400 °C": {"log10_of_the_rate_per_s": {"ωB97M-V": -17.2, "PBE0-D3(BJ)": -16.0, "r²SCAN-D4": -15.0, "ωB97M(2)": -17.1, "CCSD(T)": -16.3}, "spread_across_methods_in_powers_of_ten": 2.3, "in_ωB97M-V": {"set_by": "the saddle", "ΔH_kJ_per_mol": 262, "log10_of_the_prefactor_of_exp(−ΔH/RT)_per_s": 3.1}}}, "species": [{"species": "WCp2H2", "name": "bis(cyclopentadienyl)dihydridotungsten", "formula": "C10H12W", "spin": "singlet", "spins_tried": ["singlet", "triplet"], "starts_relaxed": {"by the learned potential": 38, "by DFT, until clearly higher": 2}, "in_PBE0-D3(BJ)": {"bonds_to_the_centre": [{"ligand": "Cp", "count": 2, "binds": "by 5 of its 5 possible donor atoms", "distances_Å": {"W–C": [2.216, 2.259, 2.26, 2.33, 2.33]}, "sum_of_those_bonds'_orders": 1.82, "ligand's_intrinsic_charge_e": -0.22}, {"ligand": "H", "count": 2, "distances_Å": {"W–H": 1.693}, "bond_order": 0.76, "relaxed_force_constant_N_per_m": 229, "ligand's_intrinsic_charge_e": -0.13}], "angles_degrees": {"Cp–W–Cp": [152], "Cp–W–H": [101], "H–W–H": [78]}, "centre's_charge_e": {"intrinsic": 0.7, "Bader": 1.53}, "dipole_moment_D": 1.36, "highest_filled_level_eV": -4.78, "orbital_gap_eV": 4.49, "zero_point_energy_kJ_per_mol": 487.9, "entropy_at_298_K_J_per_mol_K": 390, "strongest_harmonic_infrared_bands_[cm⁻¹,km/mol]": [[779, 34], [828, 71], [1015, 25], [1989, 41], [2004, 69]], "atoms_Å": "W 0.000 0.000 0.000; C -0.547 2.259 -0.166; C -1.721 1.460 -0.118; C -1.719 0.795 1.151; C -0.530 1.168 1.860; C 0.173 2.083 1.030; H -0.239 2.870 -0.998; H -2.497 1.430 -0.864; H -2.502 0.159 1.529; H -0.255 0.880 2.860; H 1.122 2.536 1.263; C 0.582 -1.743 -1.433; C -0.809 -1.774 -1.143; C -0.933 -1.992 0.268; C 0.380 -2.064 0.837; C 1.301 -1.918 -0.235; H 1.015 -1.574 -2.404; H -1.607 -1.724 -1.863; H -1.858 -2.127 0.804; H 0.632 -2.269 1.864; H 2.374 -1.905 -0.142; H 0.541 0.621 -1.479; H 1.623 0.355 0.325"}}, {"species": "NH3", "name": "ammonia", "formula": "H3N", "smiles": "N", "spin": "singlet"}, {"species": "WCp2H(NH2)", "name": "amidobis(cyclopentadienyl)hydridotungsten", "formula": "C10H13NW", "spin": "singlet", "spins_tried": ["singlet", "triplet"], "starts_relaxed": {"by the learned potential": 38, "by DFT, until clearly higher": 2}, "in_PBE0-D3(BJ)": {"bonds_to_the_centre": [{"ligand": "Cp", "count": 1, "binds": "by 5 of its 5 possible donor atoms", "distances_Å": {"W–C": [2.228, 2.255, 2.293, 2.348, 2.378]}, "sum_of_those_bonds'_orders": 1.82, "ligand's_intrinsic_charge_e": -0.23}, {"ligand": "Cp", "count": 1, "binds": "by 5 of its 5 possible donor atoms", "distances_Å": {"W–C": [2.244, 2.264, 2.309, 2.354, 2.395]}, "sum_of_those_bonds'_orders": 1.76, "ligand's_intrinsic_charge_e": -0.22}, {"ligand": "H", "count": 1, "distances_Å": {"W–H": 1.688}, "bond_order": 0.77, "relaxed_force_constant_N_per_m": 230, "ligand's_intrinsic_charge_e": -0.13}, {"ligand": "NH2", "count": 1, "distances_Å": {"W–N": 2.053}, "bond_order": 0.81, "relaxed_force_constant_N_per_m": 153, "ligand's_intrinsic_charge_e": -0.38}], "angles_degrees": {"Cp–W–Cp": [143], "Cp–W–H": [101], "Cp–W–N": [106, 108], "H–W–N": [79]}, "centre's_charge_e": {"intrinsic": 0.96, "Bader": 1.76}, "dipole_moment_D": 1.45, "highest_filled_level_eV": -4.66, "orbital_gap_eV": 4.37, "zero_point_energy_kJ_per_mol": 535.5, "entropy_at_298_K_J_per_mol_K": 426, "strongest_harmonic_infrared_bands_[cm⁻¹,km/mol]": [[260, 80], [341, 53], [570, 41], [814, 33], [1998, 55]], "atoms_Å": "W 0.000 0.000 0.000; C -0.864 0.755 -1.910; C -0.251 1.860 -1.249; C -1.021 2.113 -0.072; C -2.064 1.180 -0.015; C -1.978 0.303 -1.120; H -0.589 0.368 -2.875; H 0.569 2.459 -1.608; H -0.816 2.874 0.661; H -2.753 1.077 0.806; H -2.678 -0.476 -1.374; C 1.209 -1.124 -1.519; C 2.104 -0.298 -0.782; C 2.138 -0.816 0.551; C 1.285 -1.925 0.617; C 0.664 -2.119 -0.634; H 1.023 -1.063 -2.577; H 2.714 0.502 -1.165; H 2.707 -0.410 1.370; H 1.025 -2.444 1.523; H -0.006 -2.920 -0.896; H 0.711 1.018 1.144; N -0.891 -0.659 1.729; H -0.880 -0.096 2.563; H -1.739 -1.203 1.696"}}, {"species": "H2", "name": "hydrogen", "formula": "H2", "smiles": "[H][H]", "spin": "singlet"}], "run_times": ["search over shapes, conformers and spins, with the learned potential OrbMol-v2, 4 runs (2 to 25 atoms): 10 to 290 s each on 4 vCPUs (AMD EPYC).", "PBE0-D3(BJ) relaxations and vibrations, in the DFT code, 2 runs (23 to 25 atoms): 264 to 545 s each on 16 vCPUs (AMD EPYC).", "single points in four functionals, with PBE0's charges and bond orders, in the DFT code, 3 runs (23 to 27 atoms): 144 to 742 s each on 16 vCPUs (AMD EPYC).", "PBE0-D3(BJ) relaxations and vibrations, in the DFT code, 2 runs (2 to 4 atoms): 3 to 7 s each on 4 vCPUs (AMD EPYC).", "single points in four functionals, with PBE0's charges and bond orders, in the DFT code, 2 runs (2 to 4 atoms): 10 to 15 s each on 4 vCPUs (AMD EPYC).", "PBE0 single points without and with spin–orbit coupling, in the DFT code, 3 runs (23 to 27 atoms): 25 to 42 s each on 8 vCPUs (AMD EPYC).", "CCSD(T) in a triple-zeta basis, and MP2 in a quadruple-zeta one, in the DFT code, 3 runs (23 to 27 atoms): 39 to 60 s each on one H200.", "PBE0 single points without and with spin–orbit coupling, in the DFT code, 2 runs (2 to 4 atoms): 3 s each on 4 vCPUs (AMD EPYC).", "CCSD(T) in a triple-zeta basis, and MP2 in a quadruple-zeta one, in the DFT code, 2 runs (2 to 4 atoms): 3 s each on 4 vCPUs (AMD EPYC).", "search for the saddle point, with the learned potential OrbMol-v2 (27 atoms): 1,616 s on 4 vCPUs (AMD EPYC).", "PBE0-D3(BJ) saddle search and vibrations, in the DFT code (27 atoms): 1,378 s on 16 vCPUs (AMD EPYC)."]}